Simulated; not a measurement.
{"material": "amorphous SiO₂/largely crystalline HfO₂ with an oxide layer of 75% Gd and 25% Be", "family": "dipole layers between amorphous silica and largely crystalline hafnia", "design": {"dopant": "Be", "codopant": "Gd", "share": 75}, "added_cations_1e14_per_cm2": {"Be": 1.81, "Gd": 5.44}, "method": "Learned potentials made this structure. NEP89 quenched the two films, and PET-MAD relaxed them, and then, with every mass set to 25 u, melted the middle of the stack at 5000 K, held it at 3200 K for 4.5 ps, cooled it to 1400 K in 9 ps and then to 100 K, and relaxed it. r²SCAN in VASP at 420 eV (PAW, Γ point, dipole correction) then relaxed it for up to 12 steps, towards 0.12 eV/Å. Atoms tagged 0 stayed where the potentials put them, and those tagged 2 moved as one body. A threshold shift is the vacuum step of a blank, which is the same stack with a layer of HfO₂, less this stack's. The learned potential is poor for open 4f shells, so it melted Y in place of Gd, and only the DFT relaxation tells the two apart. There Gd is trivalent, with its 4f electrons held in the core, so their levels are left out of the gap. Our DFT code has no PAW file of Eu, Gd or Yb with 4f in the core, so VASP calculated these cells. The undoped ones are our DFT code's.", "check_against_measurements": "This method missed its check: for six elements, differences between mean shifts were 0.32 V off, where 0.25 was allowed and predicting no change gives 0.44. That supports a large change's direction, and not its size. The other quantities are unchecked. No measured shift was compared for Be. Measured with Gd alone, in other stacks: about −0.35 V from a cap of unknown dose, though +0.11 V without the gate's silicon overlayer (Caraveo-Frescas et al., Applied Physics Letters, 2012).", "limits": "There is no silicon channel, gate metal or fixed charge, and the layer was put at the interface by hand. The potentials have no explicit long-range electrostatics. PET-MAD's energies favour large dipoles more than r²SCAN's do, so it probably exaggerates differences between layers. The slab's free faces can set its gap. The melt's height is fixed by an assumed volume for each oxide, which the added thickness mostly repeats.", "note": "This is one small glass. Its step scatters from glass to glass by 0.6 to 1.2 V, depending on the layer, so only the mean of many is a prediction. A state's shares are of its weight inside VASP's PAW spheres, and another division would give other shares.", "zero_of_the_shifts": "The blank only adds HfO₂ to HfO₂, which should shift nothing, yet its vacuum step lies 0.26 ± 0.05 V from that of the stack with no layer, for an unknown cause. So the zero of these shifts is unsure by about that much, and those from the blank were mostly more negative than the measured ones.", "threshold_shift_of_all_cells_V": {"mean": -0.339, "standard_error": 0.062, "cells": 125, "mean_from_the_stack_with_no_layer": -0.072}, "r2SCAN": {"vacuum_step_hafnia_less_silica_eV": 0.068, "slab_gap_eV": 3.879, "highest_filled_state_shares": {"O": 0.95, "Si": 0.0, "Hf": 0.05, "Gd": 0.0, "Be": 0.0}, "lowest_empty_state_shares": {"O": 0.47, "Si": 0.29, "Hf": 0.09, "Gd": 0.16, "Be": 0.0}, "threshold_shift_V": -0.615, "largest_force_left_eV_per_angstrom": 0.215, "dopants": {"Be": {"effective_coordination_number": 3.43, "oxygen_bond_angstrom": 1.585, "share_of_its_oxygens_on_Si": 0.17, "share_of_its_oxygens_on_Hf": 0.83}, "Gd": {"effective_coordination_number": 5.68, "oxygen_bond_angstrom": 2.317, "share_of_its_oxygens_on_Si": 0.39, "share_of_its_oxygens_on_Hf": 0.82}}, "Si_O_Si_bridges": 40, "oxygens_on_one_Si": 16, "O_O_bonds": 0}, "structure_from_the_learned_potentials": {"cell_angstrom": [10.5, 10.5, 29.0], "elements": "O O Si Si O O O O O Si O O O Si Si Si O O Si O Si O O Si O Si O Si O O O O O O O Si Si O Si O Si Si Si O O O Si Si O Si O O O O Si O O Si O O O O O O Si O O O O O Si O Hf O O O O Hf Hf Hf O O O O O Hf O Hf O Hf O O O O Hf Hf O O Hf O O O Hf Hf Hf O O O O Hf O O Hf O O Hf Hf O O O O O O O O Hf O Hf O O O O Hf O O O Hf Hf O Hf O O Hf O Gd Be O O O O Gd Gd O O Be Gd Gd O O O Gd O O", "tags": "0101110001010011111010110011101101100000001000010100000110111011010100112212122211112121211122221212111212221122211211221221111211121221222112121111111111111111111", "positions_angstrom": [[4.548, 9.423, 6.363], [9.658, 3.56, 9.499], [1.286, 8.733, 8.972], [1.025, 1.142, 10.047], [7.808, 2.014, 13.118], [4.055, 10.417, 10.129], [8.358, 1.677, 8.533], [8.595, 7.397, 7.826], [8.01, 4.345, 7.638], [4.047, 6.113, 10.306], [7.079, 8.586, 5.873], [10.437, 1.066, 11.269], [4.397, 6.359, 8.75], [4.321, 5.8, 7.253], [4.572, 9.05, 10.904], [0.918, 9.049, 16.559], [8.727, 8.445, 10.271], [7.217, 7.963, 12.613], [9.425, 4.593, 10.73], [0.946, 1.65, 8.515], [9.328, 7.304, 9.269], [2.76, 8.645, 8.284], [6.053, 1.535, 9.801], [8.183, 0.437, 13.1], [8.089, 6.135, 5.647], [7.242, 4.876, 6.294], [7.656, 10.335, 11.704], [4.382, 1.507, 9.85], [4.425, 8.615, 15.059], [6.336, 0.711, 5.391], [3.662, 7.678, 10.769], [2.722, 5.126, 10.317], [6.229, 2.314, 7.43], [2.629, 6.786, 13.54], [2.466, 4.159, 12.741], [0.662, 1.818, 6.904], [0.393, 9.435, 6.297], [3.767, 2.085, 8.365], [6.037, 2.273, 5.833], [2.039, 2.406, 6.328], [8.977, 3.139, 8.102], [6.831, 1.205, 8.431], [0.492, 0.639, 12.754], [0.237, 0.528, 5.998], [6.647, 10.227, 7.81], [4.456, 2.57, 5.692], [3.451, 2.866, 6.948], [7.454, 8.783, 11.229], [1.895, 8.942, 5.855], [1.888, 4.061, 11.188], [9.952, 2.892, 6.819], [6.951, 3.549, 5.321], [3.434, 4.455, 7.23], [9.718, 8.455, 5.704], [8.378, 7.651, 6.239], [4.264, 2.361, 11.216], [1.837, 2.494, 10.669], [3.227, 8.516, 6.71], [7.529, 7.999, 15.608], [8.381, 4.212, 11.888], [4.586, 9.258, 12.535], [3.613, 6.975, 6.383], [0.632, 1.953, 13.728], [5.225, 5.394, 11.11], [6.135, 9.835, 6.313], [8.947, 5.947, 10.017], [0.512, 7.299, 9.149], [0.39, 4.644, 11.421], [0.296, 9.447, 7.91], [5.799, 5.492, 6.687], [2.177, 5.286, 13.983], [1.404, 10.006, 10.034], [1.467, 0.098, 22.149], [5.301, 8.852, 21.67], [1.531, 7.077, 19.967], [0.098, 0.101, 23.622], [6.129, 1.832, 16.851], [9.304, 1.847, 23.249], [1.466, 7.098, 22.148], [9.304, 8.846, 23.252], [7.232, 5.564, 17.513], [1.199, 1.96, 17.985], [4.243, 0.955, 18.772], [9.159, 5.426, 15.958], [5.347, 7.101, 23.628], [6.3, 8.623, 14.268], [8.158, 0.097, 23.677], [0.466, 5.36, 19.403], [2.578, 1.848, 21.865], [2.336, 3.639, 16.801], [1.397, 3.55, 20.07], [4.758, 0.878, 14.696], [0.099, 7.1, 23.622], [8.158, 3.598, 23.676], [4.051, 8.846, 23.253], [6.715, 7.098, 22.154], [9.344, 6.431, 18.931], [0.051, 5.353, 21.665], [2.485, 8.787, 19.552], [7.826, 1.848, 21.866], [1.112, 5.173, 17.487], [6.561, 0.104, 20.051], [6.447, 2.116, 14.866], [1.466, 3.598, 22.148], [6.235, 8.826, 19.219], [8.158, 7.097, 23.679], [5.347, 0.1, 23.627], [7.827, 5.349, 21.865], [0.309, 3.446, 15.969], [2.679, 1.986, 19.442], [7.829, 8.847, 21.866], [5.347, 3.6, 23.628], [4.05, 5.347, 23.254], [10.321, 10.253, 16.776], [6.632, 3.526, 19.865], [4.051, 1.846, 23.255], [2.948, 8.721, 13.727], [3.532, 3.419, 18.301], [0.052, 8.852, 21.666], [5.3, 5.352, 21.671], [6.782, 7.004, 20.017], [0.098, 3.599, 23.62], [2.906, 3.598, 23.676], [5.278, 3.166, 13.606], [7.227, 10.424, 14.372], [6.21, 1.774, 18.917], [0.627, 5.305, 14.415], [6.716, 0.097, 22.155], [8.178, 1.365, 18.482], [1.728, 0.168, 20.033], [8.909, 1.685, 15.496], [2.906, 0.097, 23.677], [7.651, 5.266, 19.435], [0.051, 1.852, 21.663], [2.58, 8.848, 21.862], [8.094, 8.72, 18.21], [9.303, 5.348, 23.25], [6.715, 3.598, 22.154], [5.3, 1.853, 21.67], [0.395, 1.496, 15.84], [2.511, 1.818, 15.744], [2.905, 7.097, 23.675], [8.723, 7.182, 17.101], [2.578, 5.348, 21.864], [7.984, 10.455, 16.803], [7.764, 4.828, 16.253], [9.332, 4.028, 19.476], [4.28, 8.394, 19.132], [2.131, 9.23, 17.626], [6.076, 8.737, 10.366], [9.307, 3.707, 14.119], [9.934, 2.01, 19.497], [3.044, 4.586, 15.171], [7.333, 3.92, 15.134], [0.181, 5.089, 16.039], [6.146, 3.568, 11.716], [4.112, 0.048, 16.631], [9.691, 10.358, 13.376], [1.694, 9.39, 15.17], [1.963, 10.441, 12.796], [3.365, 2.087, 13.574], [0.102, 7.689, 16.605], [5.94, 9.744, 17.399]]}, "structure_after_r2SCAN": {"cell_angstrom": [10.5, 10.5, 29.0], "elements": "O O Si Si O O O O O Si O O O Si Si Si O O Si O Si O O Si O Si O Si O O O O O O O Si Si O Si O Si Si Si O O O Si Si O Si O O O O Si O O Si O O O O O O Si O O O O O Si O Hf O O O O Hf Hf Hf O O O O O Hf O Hf O Hf O O O O Hf Hf O O Hf O O O Hf Hf Hf O O O O Hf O O Hf O O Hf Hf O O O O O O O O Hf O Hf O O O O Hf O O O Hf Hf O Hf O O Hf O Gd Be O O O O Gd Gd O O Be Gd Gd O O O Gd O O", "tags": "0101110001010011111010110011101101100000001000010100000110111011010100112212122211112121211122221212111212221122211211221221111211121221222112121111111111111111111", "positions_angstrom": [[4.548, 9.423, 6.363], [9.666, 3.563, 9.483], [1.286, 8.733, 8.972], [0.987, 1.134, 10.042], [7.629, 1.946, 13.067], [4.033, 10.413, 10.093], [8.358, 1.677, 8.533], [8.595, 7.397, 7.826], [8.01, 4.345, 7.638], [3.962, 6.12, 10.294], [7.079, 8.586, 5.873], [10.328, 1.023, 11.184], [4.397, 6.359, 8.75], [4.321, 5.8, 7.253], [4.494, 9.016, 10.843], [0.773, 8.979, 16.435], [8.668, 8.422, 10.257], [7.116, 7.913, 12.564], [9.393, 4.576, 10.723], [0.946, 1.65, 8.515], [9.32, 7.296, 9.275], [2.76, 8.645, 8.284], [6.043, 1.515, 9.788], [8.033, 0.377, 13.043], [8.089, 6.135, 5.647], [7.242, 4.876, 6.294], [7.505, 10.284, 11.64], [4.382, 1.495, 9.825], [4.272, 8.509, 14.971], [6.336, 0.711, 5.391], [3.523, 7.685, 10.694], [2.667, 5.093, 10.276], [6.229, 2.314, 7.43], [2.484, 6.786, 13.414], [2.418, 4.146, 12.738], [0.662, 1.818, 6.904], [0.393, 9.435, 6.297], [3.767, 2.085, 8.365], [6.037, 2.273, 5.833], [2.039, 2.406, 6.328], [8.977, 3.139, 8.102], [6.831, 1.205, 8.431], [0.365, 0.562, 12.672], [0.237, 0.528, 5.998], [6.647, 10.227, 7.81], [4.456, 2.57, 5.692], [3.451, 2.866, 6.948], [7.356, 8.723, 11.181], [1.895, 8.942, 5.855], [1.839, 4.054, 11.194], [9.952, 2.892, 6.819], [6.951, 3.549, 5.321], [3.434, 4.455, 7.23], [9.718, 8.455, 5.704], [8.378, 7.651, 6.239], [4.229, 2.386, 11.152], [1.779, 2.463, 10.725], [3.227, 8.516, 6.71], [7.357, 7.834, 15.488], [8.334, 4.169, 11.849], [4.494, 9.201, 12.47], [3.613, 6.975, 6.383], [0.572, 1.867, 13.633], [5.115, 5.462, 11.174], [6.135, 9.835, 6.313], [8.935, 5.935, 10.007], [0.512, 7.299, 9.149], [0.349, 4.645, 11.418], [0.296, 9.447, 7.91], [5.799, 5.492, 6.687], [2.092, 5.296, 13.954], [1.399, 10.008, 10.017], [1.33, -0.007, 21.968], [5.165, 8.747, 21.488], [1.396, 6.973, 19.811], [-0.038, -0.003, 23.44], [5.931, 1.717, 16.741], [9.167, 1.743, 23.068], [1.33, 6.993, 21.966], [9.167, 8.742, 23.07], [7.083, 5.462, 17.392], [1.156, 1.859, 17.818], [4.109, 0.836, 18.676], [9.048, 5.277, 15.887], [5.21, 6.996, 23.446], [6.15, 8.55, 14.203], [8.022, -0.007, 23.496], [0.318, 5.265, 19.281], [2.442, 1.743, 21.684], [2.294, 3.628, 16.698], [1.269, 3.456, 19.897], [4.635, 0.716, 14.537], [-0.037, 6.996, 23.441], [8.022, 3.494, 23.495], [3.915, 8.742, 23.072], [6.579, 6.993, 21.973], [9.204, 6.318, 18.785], [-0.085, 5.249, 21.483], [2.357, 8.673, 19.416], [7.69, 1.744, 21.684], [1.016, 5.113, 17.387], [6.424, -0.01, 19.881], [6.26, 2.028, 14.793], [1.33, 3.493, 21.967], [6.106, 8.709, 19.064], [8.022, 6.992, 23.497], [5.211, -0.005, 23.445], [7.691, 5.244, 21.683], [0.29, 3.374, 15.872], [2.561, 1.887, 19.314], [7.693, 8.743, 21.684], [5.211, 3.495, 23.447], [3.914, 5.243, 23.073], [10.238, 10.217, 16.736], [6.502, 3.431, 19.727], [3.915, 1.742, 23.073], [2.837, 8.685, 13.644], [3.462, 3.313, 18.202], [-0.084, 8.748, 21.484], [5.164, 5.248, 21.489], [6.646, 6.898, 19.854], [-0.038, 3.495, 23.439], [2.77, 3.494, 23.495], [5.087, 3.109, 13.606], [7.116, 10.338, 14.325], [6.045, 1.681, 18.816], [0.54, 5.277, 14.369], [6.58, -0.008, 21.973], [7.99, 1.318, 18.34], [1.598, 0.06, 19.865], [8.908, 1.622, 15.392], [2.77, -0.007, 23.495], [7.52, 5.158, 19.299], [-0.085, 1.748, 21.482], [2.444, 8.744, 21.68], [7.979, 8.602, 18.073], [9.166, 5.243, 23.069], [6.578, 3.494, 21.973], [5.164, 1.749, 21.489], [0.387, 1.432, 15.77], [2.478, 1.844, 15.602], [2.769, 6.993, 23.494], [8.574, 7.066, 16.973], [2.442, 5.244, 21.682], [7.9, 10.381, 16.69], [7.618, 4.727, 16.149], [9.202, 3.922, 19.325], [4.151, 8.321, 18.97], [1.995, 9.044, 17.494], [5.984, 8.646, 10.299], [9.227, 3.626, 14.09], [9.82, 1.88, 19.316], [2.989, 4.73, 15.179], [7.188, 3.808, 15.047], [0.096, 5.013, 15.973], [6.072, 3.619, 11.777], [3.976, -0.07, 16.545], [9.551, 10.303, 13.275], [1.564, 9.42, 15.065], [1.835, 10.353, 12.673], [3.214, 1.931, 13.394], [-0.097, 7.649, 16.394], [5.834, 9.612, 17.241]]}, "run_times": ["melt and quench of 2 cells with the learned potential PET-MAD, 64 runs (163 atoms): 2,070 to 7,181 s each on 4 vCPUs (AMD EPYC, Intel Xeon).", "r²SCAN relaxation in VASP, 127 runs (163 atoms): 736 to 7,932 s each on 16 vCPUs (AMD EPYC, Intel Xeon).", "HSE06 single point in VASP, 4 runs (163 atoms): 1,262 to 3,246 s each on 16 vCPUs (AMD EPYC)."]}